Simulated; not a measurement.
{"formula": "La5Ir2O12", "space_group": "C2/m", "property": "a calculation that gave no result", "of": {"calculation": "a search for hops in a learned potential", "settings": {"ion": "O", "by": "interstitial"}}, "method": {"name": "a search for hops in a learned potential, for the crystal as relaxed in r²SCAN", "program": "UPET 0.3.1, and the DFT code"}, "notes": ["The remaining notes are on the crystal's structure and ground state.", "The magnetic orders were compared without spin–orbit coupling, which is strong on Ir, and can change which is lowest.", "r²SCAN can choose the wrong magnetic order, or give one to a crystal that really has none."], "caution": "The crystal's structure or ground state is in some doubt; see the notes after the results.", "structure": {"cell": {"a": 12.89, "b": 6.2, "c": 7.67, "beta": 107.08}, "sites": [["La", "2a", 0, 0, 0], ["La", "4i", 0.3055, 0, 0.6646], ["La", "4i", 0.3069, 0, 0.1424], ["Ir", "4h", 0, 0.2464, 0.5], ["O", "4i", -0.0002, 0, 0.3353], ["O", "4i", 0.4989, 0, 0.6676], ["O", "8j", 0.1537, 0.2476, 0.0776], ["O", "8j", 0.159, 0.2627, 0.5792]], "relaxed_in": "r²SCAN", "starting_structure": "a calculated one from the Alexandria database"}, "ground_state": {"method": "r²SCAN", "program": "dft", "energy_above_hull_meV_per_atom": 0, "magnetic_order": "antiferromagnetic"}, "notes_on_the_results": {"notes": ["No barrier is given for interstitial O, since the search in the learned potential failed to reach the saddle of a hop that may decide the barrier. So DFT had no sound path to calculate. The search ran in the learned potential PET-OMat, in a supercell of 76 atoms that repeats every 9.9 Å, with the crystal's lattice held. The interstitial and its saddles were then relaxed again in a cell of 304 atoms (16.8 Å), whose energies are given. The potential has no notion of charge. The interstitial can rest in several forms. Form A is at (0.86, 0.16, 0.08), with 1 O at 1.49 Å. Form B, which is 0.03 eV higher, is at (0.14, 0.16, 0.21), with 1 O at 1.48 Å. Form C, which is 0.11 eV higher, is at (0.56, 0.15, 0.03), with 1 O at 1.48 Å. Form D, which is 0.18 eV higher, is at (0.83, 0.03, 0.15), with 3 La at 2.35 to 2.49 Å, 2 more La at 2.79 to 3.24 Å, 2 Ir at 3.33 to 3.48 Å, 6 O at 2.45 to 2.75 Å and 1 more O at 2.89 Å. Energies are counted from the interstitial's lowest form. The interstitial's lowest hops are one from form A to form B, in which 2 atoms move together, by 1.29 and 1.24 Å, with its saddle at 0.15 eV; one from form B to form C, in which 2 atoms move together, by 1.29 and 1.24 Å, at 0.34 eV; one from form A to form C, in which 2 atoms move together, by 1.29 and 1.29 Å, at 0.36 eV; one from form A to form D, of 1.39 Å, at 0.58 eV; one from form B to form B, of 1.96 Å along b, at 0.60 eV. Of 40 candidate hops, 22 were followed to a saddle, and 9 of those proved to be several hops in a row. As the potential relaxes them, without DFT, the hops that it followed to a saddle cross the crystal in the ab plane at 1.16 eV, which is at best an upper limit. That figure doesn't count as a value. Halfway along, and roughly relaxed by the potential in the smaller cell, one hop whose saddle wasn't reached lies at 0.76 eV. The search broke down there, so that is no result. Its band had its highest image at 1.11 eV when given up, which is no result either. Every barrier, place, length and energy here, but the perfect crystal's, comes from structures that the learned potential relaxed and DFT didn't. Fixed settings of the search for hops, unless a run says otherwise: BFGS relaxes the defect's forms to 0.015 eV/Å or for 150 steps, whichever comes first. Each hop is first relaxed halfway along, in up to 5 of the roomiest ways past the atoms in between. Only hops that may bear on a barrier, and a few more, get a band, by one of those ways. Another way gets one only if its middle lies below that band's top, so a lower way can be missed. A band starts with 5 to 9 images between its ends, and has springs of 1 eV/Å² and the improved tangent. FIRE moves it to 0.3 eV/Å or for 25 steps, and then, with its top image climbing and looser limits for the others, to 0.04 eV/Å or for 80 steps. A band that passes a resting place is split there. A top image that hasn't settled is then moved on its own, by BFGS. A hop is given up if its ends relax to other places, if over 0.12 eV/Å is left on its top image, or if an atom jumps over 2.2 Å between images. In a larger cell BFGS relaxes each form and saddle to 0.01 eV/Å or for 110 steps, with a saddle kept from moving along its unstable mode, or along its band if none is found. It counts as lost there if its fastest atom's distance to one of its 4 nearest neighbours changes by over 0.3 Å. Any band still running 120 minutes into the search is stopped, and so is any relaxation at 180 minutes. Fixed settings of the denser bands in PET-OMat: up to 12 hops that still have no saddle, and may decide the easiest path or the barrier that was asked for, get such bands from two starts, and keep the lower. Those have 7 to 35 images between their ends, whatever number the run has set, and springs of 5 eV/Å². FIRE moves them whole for up to 250 steps, and only then do their top images climb, by BFGS. They are given up 220 minutes into the search, and in this potential the search's other two limits on time are 180 minutes longer than usual. Within one search, any second potential only recalculates the energies, with no atom moved, and its figures aren't given here.", "The remaining notes are on the crystal's structure and ground state.", "The ground state's band edges weren't searched for again with spin–orbit coupling, so its gap with that may be too wide.", "Without a U, the gap in r²SCAN of a compound with moments on an open d shell can be several times too narrow."]}, "run_times": {"this_calculation": ["The learned potential PET-OMat, relaxations and nudged elastic bands for an interstitial's hops, then single points of the smaller cell in MACE-MPA-0 (77 atoms, at least 22 paths, minima and saddles relaxed again with 305 atoms): 4.2 h on 16 vCPUs (AMD EPYC)."]}}